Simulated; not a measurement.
{"formula": "Mg2RhIr", "space_group": "Fm-3m", "property": "plasma frequency and Fermi velocity", "method": {"name": "r²SCAN", "program": "The DFT code and BoltzTraP2 26.3.1", "known_error": "In our tests on 28 metals, its plasma frequencies missed the measured ones by 13% in the median and were mostly too high, most of all in the magnets Fe and FeSn, at 1.7 and 2.6 times the measured."}, "notes": ["BoltzTraP2 interpolated the bands from 120 irreducible k-points. The sums over the Fermi surface are at 300 K, without spin–orbit coupling. The plasma frequency is Drude's, unscreened. All electrons are taken to have one mean free path λ, which isn't calculated. Correlations that make electrons heavier are left out."], "structure": {"cell": {"a": 6.182}, "sites": [["Mg", "8c", 0.25, 0.25, 0.25], ["Rh", "4a", 0, 0, 0], ["Ir", "4b", 0.5, 0.5, 0.5]], "relaxed_in": "r²SCAN", "starting_structure": "a calculated one from the Alexandria database"}, "values": {"plasma_frequency_eV": 7.87, "rms_fermi_velocity_1e5_m_per_s": 8.05, "resistivity_times_mean_free_path_1e-16_ohm_m2": 7.07}, "ground_state": {"method": "r²SCAN", "program": "dft", "energy_above_hull_meV_per_atom": 52, "magnetic_order": "none"}, "notes_on_the_results": {"notes": ["On their own k-mesh, these sums have 0.54 states per eV and atom at the Fermi level."]}, "run_times": {"this_property": ["r²SCAN single point with band energies, 3 runs (4 atoms, 9×9×9 k-mesh): from 6 s (bands at 56 k-points) to 10 s (bands at 320 k-points) on 4 vCPUs (Intel Xeon), summing to 23 s.", "BoltzTraP2, band interpolation and Boltzmann transport, 2 runs (4 atoms, 6 bands): 11 s (120 irreducible k-points) and 14 s (56 irreducible k-points) on 4 vCPUs.", "Together these used 3.2 vCPU-minutes."]}}